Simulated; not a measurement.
{"formula": "Ba4PtO", "space_group": "Cmcm", "property": "band gap", "method": {"name": "HSE06, without phonons or spin–orbit coupling", "program": "dft", "known_error": "In our tests HSE06 closed several narrow gaps, of up to 0.3 eV, and an optical one of 0.75 eV. A zero can also be false where the real crystal has a lower symmetry."}, "notes": ["The calculation keeps the crystal's symmetry, so it could miss a gap that needs orbitals or charges to order, or atoms to pair."], "structure": {"cell": {"a": 10.582, "b": 10.771, "c": 9.478}, "sites": [["Ba", "8f", 0, 0.1968, 0.0351], ["Ba", "8g", 0.1982, 0.4677, 0.25], ["Pt", "4c", 0, 0.976, 0.25], ["O", "4c", 0, 0.3446, 0.25]], "relaxed_in": "r²SCAN", "starting_structure": "a calculated one from the Alexandria database"}, "values": {"band_gap_eV": 0.0, "band_gap_with_spin_orbit_eV": null}, "ground_state": {"method": "r²SCAN", "program": "dft", "energy_above_hull_meV_per_atom": 84, "band_gap_eV": 0.0, "band_gap_with_spin_orbit_eV": 0.0, "magnetic_order": "none"}, "notes_on_the_results": {"notes": ["HSE06 with spin–orbit coupling wasn't run, since so plain a metal would have no gap with it either."]}, "run_times": {"this_property": ["HSE06 single point with band energies (12 atoms, 32 k-points, bands at 8 k-points): 21 s on 32 vCPUs (AMD EPYC).", "HSE06 single point (12 atoms, 32 k-points): 11 s on 32 vCPUs (AMD EPYC).", "Together these used 17 vCPU-minutes."]}}